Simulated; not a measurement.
{"series": "Guests put into the same voids of amorphous Ta₃₆Si₁₄N₅₀, in which only the guest changes", "guest": "Si", "host": "amorphous Ta₃₆Si₁₄N₅₀", "what": "One extra Si atom, put in turn into each cell's roomiest void and the roomiest that lies 4.5 Å or more from that, and the lowest way that was found out of the place in which it comes to rest. That can be the site of a host atom, which it has pushed away. These are single hops, often uphill or with neighbours moving too, and not a path across the film.", "method": "Plane-wave PAW DFT in our DFT code, in neutral cells at the host's own lattice, with a Gaussian smearing of 0.1 eV and no vibrational terms. r²SCAN relaxed the atoms to about 0.025 eV/Å, and ran climbing-image elastic bands to 0.06, at the one k-point (¼, ¼, ¼) and without the program's default test that a top has only one unstable direction. Its energies are single points with a search for lower electronic states, on a shifted 2×2×2 mesh, with a smooth cutoff centred on 510 eV, and are extrapolated to no smearing. PBEsol and RPBE have the same structures, scaled to the host's volume in that functional, with no relaxation or search of their own, so a very low barrier can come out negative. They start from r²SCAN's state, or for a foreign guest from V to Ni afresh, with a moment on it.", "search": "The learned potential PET-MAD-S 1.6 let the guest fall, up to six times, to any lower state that it found within 2 Å or behind a barrier under 0.3 eV. It then pulled it in up to 16 directions until it rested in a well 2 Å or more away, and relaxed up to six of those paths. r²SCAN ran up to four of the lowest. From r²SCAN's start, another learned potential then made bands to up to 32 points around the guest, and r²SCAN ran up to three of the lowest. Where r²SCAN met a lower start, both searches proposed again from there, for up to six rounds in all. r²SCAN's lowest band from the last start that moves the guest 1.8 Å or more is given, with any that ends in a well preferred.", "definitions": "The solution energy is the cell's with the guest, less the host's and that of an atom of the guest's element. Where the host relaxed to a lower state once the guest was taken out, that state is the reference (host_settled_by_eV). The barrier is the path's top over its start, and the top over the element is the sum of those two. Any settling of the glass along the path counts in its top and end. Where the guest's resting place includes the chief moves of a still lower state, which the same cell reached once a guest was taken out in another run, that one is the reference (host_settled_in_another_run_by_eV). An element's reference is its crystal, relaxed in each functional: diamond-type Si. A rate is (kT/h) exp(−barrier/kT), with that prefactor assumed, for a guest that is already at the start. It ignores the hop back, and so is no rate of diffusion. Neighbours lie within 0.45 Å of the sum of the two covalent radii. Charges and volumes are Bader's, and are null where the program warned of unstable basins at or beside the guest, and for Be, whose charges proved erratic. Moments are Hirshfeld's, and in a host that is otherwise no magnet a small one on the cell alone may be an artefact. atoms_near lists those within 3.6 Å of the guest, by their x, y and z from it in Å. band is at the one k-point, and gives each image's distance of the guest from its start in Å, and its energy in eV. Of the other bands, an unfinished one was usually stopped as too high, so its top is no saddle, and one to no well ends under 0.05 eV below its top. band's_warnings are the program's own codes. estimated_change_at_a_relaxed_volume_eV comes from the pressures and the bulk modulus, and isn't included in any value.", "lab_check": "This missed its check. It rests on three loose measurements of Cu's activation energy, with a mark of 25% on average. The last probably includes the energy of solution, and our mean top over the element is 58% under it. We found no value that we could use for amorphous Ta–N, Ta–Si–N, Ti–Si–N, W–N or a carbide. In 32 scored cases in metallic glasses the same barrier was on average 53% off, and too low in all. So these single hops' barriers and rates shouldn't be taken for those of long-range diffusion. No solution energy was checked.", "known_errors": "Sites differ, so in nitrides and carbides a case's mean solution energy has a standard error of about 0.24 eV (34% of its typical size), and its mean barrier one of 0.23 eV (18%). In other hosts those are 0.16 eV (26%) and 0.18 eV (16%). A missed path leaves a barrier too high, and a missed site leaves a solution energy too high and usually its barrier too low. A settling of the glass that no run exposed counts as binding, and leaves a solution energy too low. The later rounds of the search lowered the first round's top by over 0.1 eV in 161 of 791 voids. In 5% of hops the motion across the top is chiefly the host's, so the barrier of the guest's own step may differ. In 15 cases, a search twice as hard from another seed moved 90 solution energies by a mean of 0.24 eV (31% of their mean size): 22 down and 14 up by over 0.1 eV, and at worst by 2.0. It moved 88 barriers by a mean of 0.29 eV (22% of their mean size): 22 down and 24 up by over 0.1 eV, and at worst by 2.5. It moved those 15 cases' mean barriers by a mean of 0.16 eV (12% of their mean size). Going from the one k-point to the mesh moved 1309 barriers of voids and vacancies by a mean of 0.05 eV (5% of their mean size), and a 3×3×3 mesh then moved 16 voids' barriers by a mean of 0.02 eV (1% of their mean size). VASP's r²SCAN, on the same structures, differed from 23 barriers by a mean of 0.005 eV (0.5% of their mean size). The test of a top's order left 13 voids' barriers unchanged, 12 of them in metallic glasses. Three more, in trial cells of nitrides, gave no comparison, as the repeat found a lower start. No larger cell was tried.", "the_host": {"cells": "3 periodic cells with no surface, chosen from four or five for a low energy and no strong Bragg peak, though so small a cell can be partly ordered or demixed. Learned potentials quenched them from the melt (NEP89, under 1 GPa, at about 500 K/ps; PET-MAD-S 1.6 at about 200 K/ps), with springs to keep hot anions from pairing. The learned PET-MAD-S 1.6 annealed each briefly and kept whichever of 320 or more local disturbances, swaps of unlike atoms among them, lowered it, and r²SCAN relaxed it to about zero stress. Such a glass can still settle further, and a deposited film can be more porous, less pure or crystalline.", "atoms_in_a_cell": {"N": 56, "Si": 16, "Ta": 40}, "in_r²SCAN_without_spin": {"density_g_cm3": 10.23, "one_cell's_rough_bulk_modulus_GPa": 190, "states_at_the_Fermi_level_per_eV_and_atom": 0.2}}, "over_the_voids": {"solution_energy_eV": {"count": 6, "mean": {"r²SCAN": 0.74, "PBEsol": 0.24, "RPBE": 0.81}, "r²SCAN's_range": [0.09, 1.34], "r²SCAN's_standard_error": 0.22, "methods'_agreement_beyond_0.05_eV": {"on_each_member's_sign": {"agree": 3, "disagree": 3}, "on_each_pair's_order": {"agree": 13, "disagree": 0, "too_close_to_tell": 2}}}, "barrier_eV": {"count": 6, "mean": {"r²SCAN": 1.2, "PBEsol": 1.16, "RPBE": 1.06}, "r²SCAN's_range": [0.52, 1.85], "r²SCAN's_standard_error": 0.23, "methods'_agreement_beyond_0.05_eV": {"on_each_member's_sign": {"agree": 6, "disagree": 0}, "on_each_pair's_order": {"agree": 14, "disagree": 0, "too_close_to_tell": 1}}}, "top_over_the_element_eV": {"count": 6, "mean": {"r²SCAN": 1.94, "PBEsol": 1.4, "RPBE": 1.87}, "r²SCAN's_range": [1.06, 2.6], "r²SCAN's_standard_error": 0.21, "methods'_agreement_beyond_0.05_eV": {"on_each_member's_sign": {"agree": 6, "disagree": 0}, "on_each_pair's_order": {"agree": 13, "disagree": 0, "too_close_to_tell": 2}}}}, "voids": [{"cell": 1, "doubts": ["Some of these results are doubtful; see the notes after them."], "solution_energy_eV": {"r²SCAN": 1.25, "PBEsol": 0.66, "RPBE": 1.4}, "barrier_eV": {"RPBE": 0.7}, "top_over_the_element_eV": {"r²SCAN": 2.12, "PBEsol": 1.53, "RPBE": 2.09}, "end_over_start_eV": {"PBEsol": 0.55, "RPBE": 0.38}, "log10_of_the_hop's_rate_per_s": {"100 °C": {"r²SCAN": 1.1, "PBEsol": 1.1, "RPBE": 3.5, "spread": 2.4}, "400 °C": {"r²SCAN": 6.6, "PBEsol": 6.6, "RPBE": 7.9, "spread": 1.3}}, "host_settled_by_eV": {"r²SCAN": 0.47}, "in_r²SCAN": {"start's_distance_from_the_void_Å": 0.5, "at_the_start": {"neighbours": {"N": {"count": 1, "shortest_Å": 1.82, "mean_Å": 1.82}, "Ta": {"count": 5, "shortest_Å": 2.65, "mean_Å": 2.87}}, "charge_e": 0.23, "volume_Å³": 17.6, "moment_μB": 0.0, "atoms_near": "N -0.22 0.88 1.58; Ta 1.14 2.22 0.89; N 0.95 -0.18 -2.47; Ta -2.60 0.36 -0.67; Ta 1.36 -0.26 2.42; Si -1.85 1.06 1.92; N -1.92 -1.11 -1.92; Si 1.65 -1.72 -1.80; N 0.49 -2.77 -1.01; Ta -0.35 1.83 -2.36; N -0.22 3.05 -0.46; N -2.69 -0.39 1.58; Ta 3.17 0.37 -0.04; N 2.32 2.06 -0.89; N -2.55 2.12 0.70; N 3.01 -1.59 -0.73; Si -2.21 -2.03 1.83; N 3.04 -0.79 1.63; N -0.74 -2.40 2.58"}, "host_atoms_displaced_over_1_Å_at_the_start": {"N": 1}, "rise_in_the_cell's_pressure_on_insertion_GPa": -0.1, "estimated_change_at_a_relaxed_volume_eV": {"solution_energy": 0.0, "barrier": -0.02}, "at_the_top": {"neighbours": {"N": {"count": 1, "shortest_Å": 1.82, "mean_Å": 1.82}, "Ta": {"count": 1, "shortest_Å": 2.54, "mean_Å": 2.54}}, "charge_e": 0.77, "volume_Å³": 16.8, "moment_μB": 0.0, "atoms_near": "N -0.20 1.65 0.74; N -0.80 -1.43 1.70; Ta 1.55 0.82 1.83; N 0.46 -1.89 -1.80; Si -2.32 -1.08 0.99; N -2.75 0.58 0.79; Si -1.83 1.99 1.11; Si 1.59 -0.76 -2.53; N -1.92 -0.21 -2.59; N 2.90 -0.61 -1.40; Ta 1.11 3.08 0.12; Ta -2.64 1.31 -1.48; N 3.16 0.21 0.97; N 0.87 0.80 -3.15; N -2.93 -1.87 -0.48; N -0.02 0.64 3.46; Si 1.17 -3.20 -0.98"}, "moving_most_across_the_top": "the guest", "at_the_end": {"neighbours": {"N": {"count": 3, "shortest_Å": 1.7, "mean_Å": 1.76}, "Ta": {"count": 2, "shortest_Å": 2.38, "mean_Å": 2.65}}, "charge_e": 2.21, "volume_Å³": 9.5, "moment_μB": 0.0}, "jump_Å": 2.69, "neighbours_left_behind": 4, "other_atoms_that_moved_over_1_Å": [], "band": [[0.0, 0.0], [0.5, 0.3], [1.2], [1.9, 0.55], [2.0, 0.05], [2.0, -0.36], [2.1, 0.26], [2.4], [2.7, 0.42]], "band's_warnings": ["neb_end_point"], "other_bands'_tops_eV": ["0.76", "0.76", "0.76", "2.23 (unfinished)"], "moved_with_spin": false, "rise_in_the_cell's_pressure_from_start_to_top_GPa": 0.91}, "notes_on_the_results": {"doubts": ["Between its ends the band dips 0.4 eV below both, so the barrier isn't that of leaving the lowest state on the way.", "The host settled by 0.5 eV around this guest, so its cell is no longer quite the one that other guests met."]}}, {"cell": 1, "solution_energy_eV": {"r²SCAN": 0.33, "PBEsol": -0.16, "RPBE": 0.4}, "barrier_eV": {"r²SCAN": 1.85, "PBEsol": 1.91, "RPBE": 1.7}, "top_over_the_element_eV": {"r²SCAN": 2.18, "PBEsol": 1.75, "RPBE": 2.1}, "end_over_start_eV": {"r²SCAN": 1.15, "PBEsol": 1.29, "RPBE": 1.33}, "log10_of_the_hop's_rate_per_s": {"100 °C": {"r²SCAN": -12.1, "PBEsol": -12.9, "RPBE": -10.1, "spread": 2.8}, "400 °C": {"r²SCAN": -0.7, "PBEsol": -1.2, "RPBE": 0.4, "spread": 1.6}}, "in_r²SCAN": {"start's_distance_from_the_void_Å": 1.1, "at_the_start": {"neighbours": {"N": {"count": 1, "shortest_Å": 1.77, "mean_Å": 1.77}, "Si": {"count": 1, "shortest_Å": 2.58, "mean_Å": 2.58}, "Ta": {"count": 5, "shortest_Å": 2.6, "mean_Å": 2.81}}, "charge_e": 0.37, "volume_Å³": 15.0, "moment_μB": 0.0, "atoms_near": "N -1.69 0.44 0.26; N 2.50 0.41 0.39; Si 0.52 0.94 -2.35; Ta -0.94 1.57 1.85; Ta 1.46 2.21 -0.14; N 1.15 -0.84 -2.27; Ta -0.26 -1.34 2.33; Ta -1.60 2.09 -1.10; N -2.14 -1.37 -1.61; Si 2.52 -1.02 1.40; Si -3.02 -0.39 -0.44; Ta -0.46 -2.02 -2.46; N 1.62 -0.50 2.80; N 0.68 2.71 1.76; N -1.55 -0.08 2.97; N 0.14 2.86 -1.76; N 1.87 -2.61 1.07; Ta 3.00 -0.08 -1.67; N -1.24 -2.90 1.40"}, "host_atoms_displaced_over_1_Å_at_the_start": {}, "rise_in_the_cell's_pressure_on_insertion_GPa": 0.79, "estimated_change_at_a_relaxed_volume_eV": {"solution_energy": -0.04, "barrier": 0.0}, "at_the_top": {"neighbours": {"N": {"count": 1, "shortest_Å": 1.7, "mean_Å": 1.7}, "Ta": {"count": 6, "shortest_Å": 2.43, "mean_Å": 2.83}}, "charge_e": 0.64, "volume_Å³": 13.8, "moment_μB": 0.0, "atoms_near": "N 1.18 -1.12 -0.48; N -0.82 1.98 0.78; Ta 0.22 1.99 -1.39; Ta -2.32 0.58 0.61; Ta 2.56 0.62 -0.22; N 0.44 -1.70 1.99; Si 1.34 -2.35 0.65; N -2.80 -0.37 -0.96; Ta -1.48 -2.24 1.51; Ta 0.89 2.57 1.55; Ta 1.67 -1.14 -2.55; Si -0.67 -0.02 -3.38; N 0.93 1.35 3.08; N 2.93 -0.25 1.92; N -2.78 -0.91 1.99; N -0.28 -1.78 -3.06"}, "moving_most_across_the_top": "the guest", "at_the_end": {"neighbours": {"N": {"count": 3, "shortest_Å": 1.79, "mean_Å": 1.91}, "Si": {"count": 1, "shortest_Å": 2.51, "mean_Å": 2.51}, "Ta": {"count": 6, "shortest_Å": 2.54, "mean_Å": 2.75}}, "charge_e": 1.15, "volume_Å³": 11.1, "moment_μB": 0.0}, "jump_Å": 2.41, "neighbours_left_behind": 4, "other_atoms_that_moved_over_1_Å": [], "band": [[0.0, 0.0], [0.1, 0.14], [0.4, 0.22], [1.1, 1.61], [1.9, 1.86], [2.0, 1.81], [2.2, 1.66], [2.4, 1.2], [2.4, 1.18], [2.4, 1.18]], "band's_warnings": ["neb_end_point"], "other_bands'_tops_eV": ["2.22", "2.01 (unfinished)", "2.27 (unfinished)", "2.41 (unfinished)", "2.68 (unfinished)"], "moved_with_spin": false, "rise_in_the_cell's_pressure_from_start_to_top_GPa": -0.01}}, {"cell": 2, "doubts": ["Some of these results are doubtful; see the notes after them."], "solution_energy_eV": {"r²SCAN": 1.34, "PBEsol": 0.94, "RPBE": 1.35}, "barrier_eV": {"r²SCAN": 0.52, "PBEsol": 0.34, "RPBE": 0.46}, "top_over_the_element_eV": {"r²SCAN": 1.85, "PBEsol": 1.27, "RPBE": 1.81}, "end_over_start_eV": {"r²SCAN": 0.34, "PBEsol": -0.01, "RPBE": 0.27}, "log10_of_the_hop's_rate_per_s": {"100 °C": {"r²SCAN": 5.9, "PBEsol": 8.4, "RPBE": 6.7, "spread": 2.5}, "400 °C": {"r²SCAN": 9.3, "PBEsol": 10.6, "RPBE": 9.7, "spread": 1.3}}, "host_settled_by_eV": {"r²SCAN": 0.99}, "in_r²SCAN": {"start's_distance_from_the_void_Å": 2.5, "at_the_start": {"neighbours": {"N": {"count": 1, "shortest_Å": 1.84, "mean_Å": 1.84}, "Si": {"count": 1, "shortest_Å": 2.34, "mean_Å": 2.34}, "Ta": {"count": 5, "shortest_Å": 2.55, "mean_Å": 2.86}}, "charge_e": null, "moment_μB": 0.0}, "host_atoms_displaced_over_1_Å_at_the_start": {"N": 1, "Ta": 1}, "rise_in_the_cell's_pressure_on_insertion_GPa": 1.01, "estimated_change_at_a_relaxed_volume_eV": {"solution_energy": -0.02, "barrier": 0.01}, "at_the_top": {"neighbours": {"N": {"count": 1, "shortest_Å": 1.75, "mean_Å": 1.75}, "Si": {"count": 1, "shortest_Å": 2.37, "mean_Å": 2.37}, "Ta": {"count": 4, "shortest_Å": 2.67, "mean_Å": 2.88}}, "charge_e": null, "moment_μB": 0.0, "atoms_near": "N 0.68 0.20 1.60; N -1.95 -0.45 1.14; Si 0.87 -1.27 -1.79; N 2.18 1.37 -0.55; Ta -2.03 -1.67 -0.46; Ta 0.73 1.61 -2.15; Ta -0.64 -1.28 2.45; N -0.80 -1.78 -2.14; Si 2.85 -0.07 -1.29; N -0.49 3.03 -0.97; Ta 2.43 1.51 1.47; N -2.79 -0.01 -1.81; Ta 2.11 -2.63 0.17; N -0.97 1.03 -3.11; Si -1.66 -0.54 -3.06; N -1.09 2.54 2.19; Si -1.26 3.29 0.60; Ta -2.35 2.07 -1.76; Ta 2.32 -0.96 2.58"}, "moving_most_across_the_top": "the guest", "at_the_end": {"neighbours": {"N": {"count": 2, "shortest_Å": 1.77, "mean_Å": 1.8}, "Si": {"count": 1, "shortest_Å": 2.42, "mean_Å": 2.42}, "Ta": {"count": 3, "shortest_Å": 2.69, "mean_Å": 2.74}}, "charge_e": 1.12, "volume_Å³": 11.9, "moment_μB": 0.0}, "jump_Å": 1.94, "neighbours_left_behind": 3, "other_atoms_that_moved_over_1_Å": [], "band": [[0.0, 0.0], [0.3, 0.25], [0.6, 0.37], [0.9, 0.23], [1.2, 0.14], [1.3, 0.46], [1.6], [1.8, 0.49], [1.9, 0.41]], "other_bands'_tops_eV": ["0.79", "1.55 (unfinished)", "4.89 (unfinished)"], "moved_with_spin": false, "rise_in_the_cell's_pressure_from_start_to_top_GPa": -0.48}, "notes_on_the_results": {"doubts": ["The host settled by 1.0 eV around this guest, so its cell is no longer quite the one that other guests met."]}}, {"cell": 2, "solution_energy_eV": {"r²SCAN": 1.09, "PBEsol": 0.56, "RPBE": 0.99}, "barrier_eV": {"r²SCAN": 1.51, "RPBE": 1.28}, "top_over_the_element_eV": {"r²SCAN": 2.6, "PBEsol": 1.89, "RPBE": 2.27}, "end_over_start_eV": {"r²SCAN": 1.24, "PBEsol": 1.62, "RPBE": 1.41}, "log10_of_the_hop's_rate_per_s": {"100 °C": {"r²SCAN": -7.5, "PBEsol": -5.1, "RPBE": -4.4, "spread": 3.1}, "400 °C": {"r²SCAN": 1.9, "PBEsol": 3.2, "RPBE": 3.6, "spread": 1.7}}, "host_settled_in_another_run_by_eV": {"r²SCAN": 0.96}, "in_r²SCAN": {"start's_distance_from_the_void_Å": 1.8, "at_the_start": {"neighbours": {"N": {"count": 2, "shortest_Å": 1.69, "mean_Å": 1.73}, "Si": {"count": 1, "shortest_Å": 2.44, "mean_Å": 2.44}, "Ta": {"count": 4, "shortest_Å": 2.46, "mean_Å": 2.69}}, "charge_e": 1.37, "volume_Å³": 10.5, "moment_μB": 0.0, "atoms_near": "N -0.54 -1.28 -0.96; N 0.71 1.24 -1.06; Si 2.39 -0.20 0.48; Ta 0.51 -0.29 2.39; Ta -0.72 2.47 0.04; N 0.04 1.75 1.90; Ta -0.45 0.27 -2.76; N -0.39 -2.02 1.95; Ta 0.66 -2.82 0.30; Si -2.24 -1.54 -1.24; N -1.73 1.68 -1.94; N 1.39 -1.07 -2.86; N 3.04 1.43 0.77; Ta 2.38 0.95 -2.34; N -2.66 -2.21 0.37; N -2.76 2.08 0.40; N 2.76 -0.68 2.11"}, "host_atoms_displaced_over_1_Å_at_the_start": {"N": 1, "Ta": 1}, "rise_in_the_cell's_pressure_on_insertion_GPa": 2.09, "estimated_change_at_a_relaxed_volume_eV": {"solution_energy": -0.14, "barrier": -0.03}, "at_the_top": {"neighbours": {"N": {"count": 3, "shortest_Å": 1.65, "mean_Å": 1.67}, "Ta": {"count": 4, "shortest_Å": 2.66, "mean_Å": 2.95}}, "charge_e": 2.88, "volume_Å³": 5.0, "moment_μB": 0.0, "atoms_near": "N -0.37 -1.60 0.05; N -1.12 1.10 -0.59; N 1.31 1.03 0.18; Ta -0.46 2.40 1.06; Si 2.35 -0.16 1.29; Si -2.03 -1.77 -0.43; N 1.67 -1.41 -1.88; Ta 0.11 -0.44 -2.94; Si -2.80 1.10 -0.19; N -1.59 -1.37 -2.23; Ta 2.66 0.68 -1.41; Ta 0.91 -2.70 1.19; N 0.16 1.45 2.75; N 1.20 1.36 -2.74; N -3.29 -0.54 -0.07; N -2.51 1.88 1.32; Ta 0.83 -0.55 3.27"}, "moving_most_across_the_top": "the guest", "at_the_end": {"neighbours": {"N": {"count": 4, "shortest_Å": 1.71, "mean_Å": 1.85}, "Si": {"count": 1, "shortest_Å": 2.54, "mean_Å": 2.54}, "Ta": {"count": 5, "shortest_Å": 2.43, "mean_Å": 2.82}}, "charge_e": 2.31, "volume_Å³": 5.8, "moment_μB": 0.0}, "jump_Å": 3.14, "neighbours_left_behind": 4, "other_atoms_that_moved_over_1_Å": ["Ta 1.2"], "band": [[0.0, 0.0], [0.1, 0.08], [0.3, 0.4], [0.6, 1.21], [0.9, 1.5], [1.6, 1.06], [1.9, 0.86], [1.9, 1.06], [2.2, 1.13], [2.8, 1.19], [3.1, 1.16]], "band's_warnings": ["neb_end_point"], "other_bands'_tops_eV": ["1.45 (to no well)", "2.00 (unfinished)", "2.52 (unfinished)", "3.22 (unfinished)"], "moved_with_spin": false, "rise_in_the_cell's_pressure_from_start_to_top_GPa": 0.28}}, {"cell": 3, "solution_energy_eV": {"r²SCAN": 0.09, "PBEsol": -0.44, "RPBE": 0.27}, "barrier_eV": {"r²SCAN": 1.73, "PBEsol": 1.82, "RPBE": 1.5}, "top_over_the_element_eV": {"r²SCAN": 1.81, "PBEsol": 1.37, "RPBE": 1.78}, "end_over_start_eV": {"r²SCAN": 1.24, "PBEsol": 1.19, "RPBE": 1.05}, "log10_of_the_hop's_rate_per_s": {"100 °C": {"r²SCAN": -10.4, "PBEsol": -11.7, "RPBE": -7.4, "spread": 4.3}, "400 °C": {"r²SCAN": 0.2, "PBEsol": -0.5, "RPBE": 1.9, "spread": 2.4}}, "in_r²SCAN": {"start's_distance_from_the_void_Å": 0.7, "at_the_start": {"neighbours": {"N": {"count": 2, "shortest_Å": 1.77, "mean_Å": 1.8}, "Si": {"count": 1, "shortest_Å": 2.49, "mean_Å": 2.49}, "Ta": {"count": 4, "shortest_Å": 2.7, "mean_Å": 2.89}}, "charge_e": 1.22, "volume_Å³": 11.7, "moment_μB": 0.0, "cell's_moment_μB": 0.7, "atoms_near": "N 0.45 1.42 0.94; N -0.53 0.66 -1.64; Si -1.60 -1.07 1.57; Ta 2.26 -1.46 -0.32; Ta 0.49 -0.87 -2.57; N -0.39 -0.76 2.85; Ta 1.52 0.37 2.54; Ta -1.80 2.22 -1.27; N 2.31 -0.48 -2.09; N 1.04 -2.90 0.73; N -1.00 -2.53 -1.81; Si -0.42 -3.26 -0.24; Si -3.32 0.31 -0.38; Ta -0.39 2.84 2.10; N 2.20 2.41 -1.40; Ta 2.22 2.75 0.63"}, "host_atoms_displaced_over_1_Å_at_the_start": {"Ta": 1}, "rise_in_the_cell's_pressure_on_insertion_GPa": -0.81, "estimated_change_at_a_relaxed_volume_eV": {"solution_energy": -0.01, "barrier": 0.0}, "at_the_top": {"neighbours": {"N": {"count": 1, "shortest_Å": 1.83, "mean_Å": 1.83}, "Si": {"count": 2, "shortest_Å": 2.36, "mean_Å": 2.41}, "Ta": {"count": 3, "shortest_Å": 2.67, "mean_Å": 2.69}}, "charge_e": 0.35, "volume_Å³": 14.9, "moment_μB": 0.0, "atoms_near": "N 0.56 1.06 -1.38; Si -0.59 -0.46 2.24; Si -2.25 0.99 0.17; N 0.15 -2.11 -1.36; Ta -1.95 -1.14 -1.43; Ta 1.62 -0.48 -2.10; Ta -0.10 2.68 -0.27; Si 0.70 -2.70 0.27; N 1.37 2.22 1.28; N -1.92 0.29 -2.66; N 0.68 -0.06 3.33; N 2.16 -2.33 1.26; N 3.30 0.10 -1.43"}, "moving_most_across_the_top": "Ta, 2.7 Å from the guest", "at_the_end": {"neighbours": {"N": {"count": 1, "shortest_Å": 1.76, "mean_Å": 1.76}, "Si": {"count": 2, "shortest_Å": 2.2, "mean_Å": 2.41}, "Ta": {"count": 5, "shortest_Å": 2.52, "mean_Å": 2.75}}, "charge_e": null, "moment_μB": 0.0, "cell's_moment_μB": 0.3}, "jump_Å": 3.32, "neighbours_left_behind": 6, "other_atoms_that_moved_over_1_Å": ["Ta 1.2"], "band": [[0.0, 0.0], [0.7, 0.75], [1.2, 1.05], [1.3, 1.75], [1.6, 1.44], [1.7, 1.19], [2.0, 1.12], [2.5, 1.19], [3.2, 1.71], [3.2, 1.24], [3.3, 1.15]], "band's_warnings": ["neb_end_point"], "other_bands'_tops_eV": ["2.14", "2.60 (unfinished)", "3.05 (unfinished)"], "proposed_paths_that_gave_no_band": 2, "moved_with_spin": false, "rise_in_the_cell's_pressure_from_start_to_top_GPa": 1.43}}, {"cell": 3, "solution_energy_eV": {"r²SCAN": 0.33, "PBEsol": -0.11, "RPBE": 0.46}, "barrier_eV": {"r²SCAN": 0.73, "PBEsol": 0.66, "RPBE": 0.7}, "top_over_the_element_eV": {"r²SCAN": 1.06, "PBEsol": 0.55, "RPBE": 1.15}, "end_over_start_eV": {"r²SCAN": 0.2, "PBEsol": 0.1, "RPBE": 0.19}, "log10_of_the_hop's_rate_per_s": {"100 °C": {"r²SCAN": 3.0, "PBEsol": 3.9, "RPBE": 3.5, "spread": 0.9}, "400 °C": {"r²SCAN": 7.7, "PBEsol": 8.2, "RPBE": 7.9, "spread": 0.5}}, "in_r²SCAN": {"start's_distance_from_the_void_Å": 2.1, "at_the_start": {"neighbours": {"N": {"count": 3, "shortest_Å": 1.7, "mean_Å": 1.75}, "Si": {"count": 2, "shortest_Å": 2.48, "mean_Å": 2.54}, "Ta": {"count": 3, "shortest_Å": 2.72, "mean_Å": 2.87}}, "charge_e": 2.23, "volume_Å³": 7.1, "moment_μB": 0.0, "atoms_near": "N 0.00 -0.89 -1.45; N 0.85 -0.94 1.24; N -1.45 0.09 1.04; Si -0.42 -0.55 2.39; Si 0.91 2.39 -0.47; Ta -0.07 1.16 -2.45; Ta -1.80 2.21 -0.22; N -2.17 0.78 -1.80; Ta 1.84 -2.39 0.25; Si -2.62 -1.23 0.93; N 2.56 1.85 0.38; N -1.72 -2.63 0.70; Ta -1.93 -1.26 -2.38; N -0.06 0.86 3.33"}, "host_atoms_displaced_over_1_Å_at_the_start": {}, "rise_in_the_cell's_pressure_on_insertion_GPa": 0.8, "estimated_change_at_a_relaxed_volume_eV": {"solution_energy": -0.02, "barrier": 0.0}, "at_the_top": {"neighbours": {"N": {"count": 3, "shortest_Å": 1.65, "mean_Å": 1.7}, "Si": {"count": 2, "shortest_Å": 2.4, "mean_Å": 2.52}, "Ta": {"count": 4, "shortest_Å": 2.91, "mean_Å": 3.05}}, "charge_e": 2.91, "volume_Å³": 4.6, "moment_μB": 0.0, "atoms_near": "N 0.30 -0.33 -1.59; N 1.11 -0.46 1.22; N -1.20 0.70 1.07; N -1.25 -1.83 0.53; Si -0.10 0.05 2.40; Si -2.39 -0.61 0.93; Ta 2.22 -1.87 0.21; N -1.86 1.34 -1.82; Ta 0.25 1.72 -2.47; Ta -1.67 -0.68 -2.52; Ta -1.46 2.78 -0.28; Si 1.19 2.98 -0.53; Si -1.35 -2.80 -0.97; N -3.32 -0.59 -0.51; N -0.90 -1.27 3.14"}, "moving_most_across_the_top": "the guest", "at_the_end": {"neighbours": {"N": {"count": 2, "shortest_Å": 1.7, "mean_Å": 1.72}, "Si": {"count": 2, "shortest_Å": 2.44, "mean_Å": 2.45}, "Ta": {"count": 4, "shortest_Å": 2.5, "mean_Å": 2.83}}, "charge_e": 1.73, "volume_Å³": 8.0, "moment_μB": 0.0}, "jump_Å": 2.27, "neighbours_left_behind": 6, "other_atoms_that_moved_over_1_Å": [], "band": [[0.0, 0.0], [0.2, 0.22], [0.7, 0.73], [1.2, 0.31], [1.6, 0.59], [1.8, 0.55], [1.9, 0.23], [2.3, 0.18]], "other_bands'_tops_eV": ["1.17 (unfinished)", "1.61 (unfinished)", "1.97 (unfinished)", "2.60 (unfinished)"], "moved_with_spin": false, "rise_in_the_cell's_pressure_from_start_to_top_GPa": 0.06}}], "run_times": ["a search for paths on the learned potential PET-MAD-S 1.6 (113 atoms): 4,807 s on 16 vCPUs (AMD EPYC).", "r²SCAN relaxations and elastic bands in our DFT code, for a guest in a void, 7 runs (113 atoms): 62 to 129 s each on one H100.", "searches for saddles and their ends with a learned potential, and not DFT, 7 runs (113 atoms): 48 to 190 s each on one shared H100.", "r²SCAN relaxations and elastic bands in our DFT code, for a guest in a void, 8 runs (113 atoms): 1,258 to 3,841 s each on 16 vCPUs (AMD EPYC 9755, AMD EPYC 9R45, Intel Xeon).", "a search for paths on the learned potential PET-MAD-S 1.6, 2 runs (113 atoms): 1,224 to 1,535 s each on 4 vCPUs (AMD EPYC).", "searches for lower electronic states, and single points in r²SCAN, PBEsol and RPBE, in our DFT code, 6 runs (112 to 113 atoms): 1,224 to 11,958 s each on 16 vCPUs (AMD EPYC, AMD EPYC 9755, Intel Xeon, Intel Xeon Platinum 8175M).", "searches for lower electronic states, and single points in r²SCAN, PBEsol and RPBE, in our DFT code, 4 runs (112 to 113 atoms): 36 to 168 s each on one H100.", "r²SCAN relaxation of an element's crystal in our DFT code (2 atoms): 6 s on 8 vCPUs (AMD EPYC).", "PBEsol relaxation of an element's crystal in our DFT code (2 atoms): 5 s on 8 vCPUs (AMD EPYC).", "RPBE relaxation of an element's crystal in our DFT code (2 atoms): 6 s on 8 vCPUs (AMD EPYC).", "searches for lower electronic states, and single points in r²SCAN, PBEsol and RPBE, in our DFT code, 2 runs (112 atoms): 42 to 57 s each on one H200."]}